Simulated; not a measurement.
{"formula": "Ti3TaIn2", "space_group": "P4/mmm", "property": "Bader charges", "method": {"name": "r²SCAN, with Bader's analysis of the density", "program": "our DFT code", "known_error": "In our tests on over 100 crystals, our DFT code's and VASP's mean charges of an element differed by 0.01 e in the median, and by about 0.3 e at most, in perchlorates, where our DFT code's match a calculation with all the electrons."}, "notes": ["A Bader charge is not an oxidation state: in a salt it's usually smaller, and in an alloy it also counts how the atoms share the space.", "Our own script averages the atoms' charges, and gives any maximum of the density on a bond between two like atoms of a non-metal or metalloid to those atoms.", "Electrons between the atoms, as in an electride, count as an atom's unless the density has a maximum there.", "The values leave out spin–orbit coupling."], "caution": "The crystal's structure or ground state is in some doubt; see the notes after the results.", "structure": {"cell": {"a": 3.312, "c": 10.168}, "sites": [["Ti", "1a", 0, 0, 0], ["Ti", "2g", 0, 0, 0.3512], ["Ta", "1d", 0.5, 0.5, 0.5], ["In", "2h", 0.5, 0.5, 0.1777]], "relaxed_in": "r²SCAN", "starting_structure": "a calculated one from the Alexandria database"}, "values": {"mean_charges_e": {"Ti": 0.91, "Ta": -0.87, "In": -0.93}, "mean_basin_volumes_Å3": {"Ti": 13.0, "Ta": 22.7, "In": 25.0}}, "ground_state": {"method": "r²SCAN", "program": "our DFT code", "energy_above_hull_meV_per_atom": 14, "magnetic_order": "antiferromagnetic"}, "notes_on_the_results": {"notes": ["The remaining notes are on the crystal's structure and ground state.", "Only some starts reach its moments, and DFT often gives such a metal moments that the real one lacks, so this one's may not be real."]}, "run_times": {"this_property": ["Our DFT code, r²SCAN single point with Bader charges (12 atoms, 512 k-points, spin-polarised): 71 s on 16 vCPUs (AMD EPYC)."]}}